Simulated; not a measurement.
{"formula": "Bi3O5", "space_group": "P-1", "property": "electric field gradients and quadrupole couplings", "method": {"name": "r²SCAN", "program": "dft", "known_error": "In our tests on 74 crystals, 83 quadrupole couplings of various elements lay typically 10% from the measured ones, and within 25% four times in five, though small ones can be far off."}, "notes": ["The gradients are for atoms at rest. Vzz is the tensor's principal value of largest size. A coupling is the size of eQVzz/h, for the isotope's tabulated quadrupole moment Q (Stone, IAEA, INDC(NDS)-0833, 2021, and for Bi arXiv:2503.19488). A site's number counts its element's sites in the structure's order. The gradients are calculated with harder PAW data than usual, which can change the gradients at elements other than Bi by about a tenth.", "Spin–orbit coupling is left out, which can move the gradients at and beside Bi. In our tests it moved some heavy elements' by next to nothing, and Bi's in Bi₂Se₃ by over half.", "The remaining notes are on the crystal's structure and ground state.", "The gap in r²SCAN is typically 20 to 30% too narrow, by our tests."], "caution": "Some of these results are doubtful; see the notes after them.", "values": {"sites": {"Bi1": {"Vzz_1e21_V_per_m2": -36.5, "asymmetry": 0.81, "Vzz_axis": "towards a neighbouring O", "isotope": "209Bi", "quadrupole_coupling_size_MHz": 372, "highest_NQR_line_MHz": 58.6}, "Bi2": {"Vzz_1e21_V_per_m2": 20.5, "asymmetry": 0.25, "Vzz_axis": "at 87° to its shortest bond (to O)", "isotope": "209Bi", "quadrupole_coupling_size_MHz": 209, "highest_NQR_line_MHz": 34.6}, "Bi3": {"Vzz_1e21_V_per_m2": -43.8, "asymmetry": 0.55, "Vzz_axis": "at 41° to its shortest bond (to O)", "isotope": "209Bi", "quadrupole_coupling_size_MHz": 447, "highest_NQR_line_MHz": 72.6}, "Bi4": {"Vzz_1e21_V_per_m2": -34.7, "asymmetry": 0.12, "Vzz_axis": "at 26° to its shortest bond (to O)", "isotope": "209Bi", "quadrupole_coupling_size_MHz": 354, "highest_NQR_line_MHz": 58.9}, "O1": {"Vzz_1e21_V_per_m2": -6.99, "asymmetry": 0.69, "isotope": "17O", "quadrupole_coupling_size_MHz": 4.33, "highest_NQR_line_MHz": 1.2}, "O2": {"Vzz_1e21_V_per_m2": 4.4, "asymmetry": 0.8, "isotope": "17O", "quadrupole_coupling_size_MHz": 2.72, "highest_NQR_line_MHz": 0.744}, "O3": {"Vzz_1e21_V_per_m2": 13.1, "asymmetry": 0.39, "isotope": "17O", "quadrupole_coupling_size_MHz": 8.09, "highest_NQR_line_MHz": 2.36}, "O4": {"Vzz_1e21_V_per_m2": -7.81, "asymmetry": 0.62, "isotope": "17O", "quadrupole_coupling_size_MHz": 4.84, "highest_NQR_line_MHz": 1.36}, "O5": {"Vzz_1e21_V_per_m2": 4.06, "asymmetry": 0.88, "isotope": "17O", "quadrupole_coupling_size_MHz": 2.52, "highest_NQR_line_MHz": 0.679}}}, "structure": {"cell": {"a": 5.748, "b": 6.689, "c": 8.087, "alpha": 69.87, "beta": 89.49, "gamma": 67.78}, "sites": [["Bi", "1a", 0, 0, 0], ["Bi", "1b", 0, 0, 0.5], ["Bi", "2i", 0.2915, 0.4031, 0.1604], ["Bi", "2i", 0.3288, 0.3581, 0.6457], ["O", "2i", 0.0712, 0.3017, 0.9735], ["O", "2i", 0.096, 0.3402, 0.3839], ["O", "2i", 0.1451, -0.0024, 0.768], ["O", "2i", 0.3573, 0.7228, 0.1444], ["O", "2i", 0.3922, 0.6845, 0.5502]], "relaxed_in": "r²SCAN", "starting_structure": "a calculated one from the Alexandria database"}, "ground_state": {"method": "r²SCAN", "program": "dft", "energy_above_hull_meV_per_atom": 64, "magnetic_order": "none"}, "notes_on_the_results": {"notes": ["By Löwdin's projections, Bi1's p orbital along the axis of Vzz holds 0.57 electrons, and the two across it 0.57 each on average; Bi3's p orbital along the axis of Vzz holds 0.66 electrons, and the two across it 0.52 each on average; Bi4's p orbital along the axis of Vzz holds 0.60 electrons, and the two across it 0.51 each on average. These counts move charge from anions to cations, so they compare only between sites with like neighbours, and to about 0.03 electron. In our tests an imbalance of under 0.2 electron followed the gradient poorly.", "Where the asymmetry is near 1, Vzz's sign and axis say little."]}, "run_times": {"this_property": ["r²SCAN single point with electric field gradients (16 atoms, 160 k-points, 800 eV cutoff): 19 s on 16 vCPUs (AMD EPYC).", "r²SCAN single point (16 atoms, 160 k-points): 18 s on 16 vCPUs (AMD EPYC).", "Together these used 9.9 vCPU-minutes."]}}